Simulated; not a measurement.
{"material": "amorphous SiO₂/largely crystalline HfO₂ with an oxide layer of 75% Mg and 25% Ba", "family": "dipole layers between amorphous silica and largely crystalline hafnia", "design": {"dopant": "Mg", "codopant": "Ba", "share": 25}, "added_cations_1e14_per_cm2": {"Ba": 1.81, "Mg": 5.44}, "method": "Learned potentials made this structure. NEP89 quenched the two films, and PET-MAD relaxed them, and then, with every mass set to 25 u, melted the middle of the stack at 5000 K, held it at 3200 K for 4.5 ps, cooled it to 1400 K in 9 ps and then to 100 K, and relaxed it. r²SCAN at 500 eV (PAW, Γ point, dipole correction) then relaxed it for up to 12 steps, towards 0.12 eV/Å. Atoms tagged 0 stayed where the potentials put them, and those tagged 2 moved as one body. The undoped stacks' and crystalline oxides' values were calculated beforehand in the DFT code, with the same PAW files. A threshold shift is the vacuum step of a blank, which is the same stack with a layer of HfO₂, less this stack's.", "check_against_measurements": "This method missed its check: for six elements, differences between mean shifts were 0.32 V off, where 0.25 was allowed and predicting no change gives 0.44. That supports a large change's direction, and not its size. The other quantities are unchecked. No measured shift was compared for Ba.", "limits": "There is no silicon channel, gate metal or fixed charge, and the layer was put at the interface by hand. The potentials have no explicit long-range electrostatics. PET-MAD's energies favour large dipoles more than r²SCAN's do, so it probably exaggerates differences between layers. The slab's free faces can set its gap. The melt's height is fixed by an assumed volume for each oxide, which the added thickness mostly repeats.", "note": "This is one small glass. Its step scatters from glass to glass by 0.6 to 1.2 V, depending on the layer, so only the mean of many is a prediction. A state's shares are as the DFT code divides it among the atoms, and another division would give other shares.", "zero_of_the_shifts": "The blank only adds HfO₂ to HfO₂, which should shift nothing, yet its vacuum step lies 0.26 ± 0.05 V from that of the stack with no layer, for an unknown cause. So the zero of these shifts is unsure by about that much, and those from the blank were mostly more negative than the measured ones.", "threshold_shift_of_all_cells_V": {"mean": -0.705, "standard_error": 0.079, "cells": 128, "mean_from_the_stack_with_no_layer": -0.441}, "r2SCAN": {"vacuum_step_hafnia_less_silica_eV": -1.012, "slab_gap_eV": 4.259, "highest_filled_state_shares": {"Si": 0.0, "O": 0.95, "Hf": 0.04, "Ba": 0.0, "Mg": 0.0}, "lowest_empty_state_shares": {"Si": 0.01, "O": 0.45, "Hf": 0.52, "Ba": 0.01, "Mg": 0.01}, "threshold_shift_V": -1.01, "largest_force_left_eV_per_angstrom": 0.081, "dopants": {"Ba": {"effective_coordination_number": 6.3, "oxygen_bond_angstrom": 2.818, "share_of_its_oxygens_on_Si": 0.64, "share_of_its_oxygens_on_Hf": 0.43}, "Mg": {"effective_coordination_number": 4.05, "oxygen_bond_angstrom": 1.997, "share_of_its_oxygens_on_Si": 0.73, "share_of_its_oxygens_on_Hf": 0.41}}, "Si_O_Si_bridges": 39, "oxygens_on_one_Si": 18, "O_O_bonds": 0}, "structure_from_the_learned_potentials": {"cell_angstrom": [10.5, 10.5, 29.0], "elements": "Si O Si O Si O Si Si O O O Si O Si O O O Si O O O O Si O Si O O O O Si O O O O O O Si Si Si Si Si O O O O O Si O O O O O O O O O Si O O O Si Si O O O Si O Si O O Si Si O O Hf Hf O O Hf O Hf O O O O Hf Hf O Hf O Hf O O Hf O O O O O Hf O Hf O O O O Hf O O O O Hf O O Hf O O Hf Hf O O Hf O Hf Hf O Hf O O O Hf O O O Hf O O O O O O Hf Hf O O O Ba Mg Ba Mg O Mg O O Mg Mg Mg O O O", "tags": "0101000011111101111111011001100100101110100001111000001000010100110100101212211221211221122211122111212111112212111122111222121212212212221212221111111111111111", "positions_angstrom": [[3.743, 9.258, 7.586], [4.228, 3.797, 11.278], [0.996, 9.025, 6.744], [4.062, 1.15, 10.9], [5.669, 6.847, 7.752], [3.729, 0.395, 7.799], [1.188, 6.043, 6.425], [9.689, 3.949, 6.193], [8.642, 0.19, 10.857], [8.044, 10.243, 15.675], [8.552, 5.11, 15.151], [9.213, 1.498, 9.961], [1.356, 7.86, 10.738], [0.967, 3.319, 10.942], [6.398, 7.084, 9.177], [8.021, 2.603, 14.935], [6.476, 2.836, 11.798], [9.674, 5.743, 16.293], [0.213, 4.594, 10.243], [4.647, 2.552, 13.715], [8.634, 4.009, 12.776], [2.342, 1.011, 12.898], [3.985, 4.706, 6.546], [6.211, 9.749, 11.235], [5.186, 3.548, 12.597], [5.349, 4.508, 5.62], [6.988, 3.467, 7.454], [0.031, 1.985, 10.886], [5.599, 4.984, 13.144], [10.188, 5.199, 8.859], [9.614, 4.097, 7.821], [0.513, 8.834, 13.169], [8.946, 6.193, 9.144], [3.477, 3.138, 6.785], [3.956, 3.635, 17.55], [4.702, 2.614, 8.866], [7.779, 3.808, 11.424], [1.663, 8.145, 12.356], [3.748, 2.655, 10.226], [4.295, 1.884, 7.482], [9.031, 3.701, 14.35], [2.595, 9.152, 6.437], [4.532, 5.652, 7.797], [8.241, 4.316, 5.488], [0.747, 9.041, 8.355], [2.217, 2.936, 9.904], [3.893, 4.942, 16.501], [8.093, 7.926, 10.982], [2.294, 6.823, 13.036], [8.18, 1.117, 6.45], [0.695, 7.567, 6.078], [9.844, 1.242, 8.459], [0.072, 10.287, 6.256], [0.232, 5.026, 5.607], [1.854, 10.418, 10.358], [2.716, 5.594, 6.021], [6.854, 4.629, 6.303], [5.634, 1.477, 6.67], [7.288, 1.22, 8.861], [8.413, 2.948, 10.241], [9.772, 1.103, 6.808], [7.751, 9.455, 11.563], [5.046, 8.304, 7.249], [3.22, 8.6, 8.979], [7.307, 5.314, 10.923], [7.736, 6.65, 10.06], [6.85, 6.189, 6.812], [1.735, 8.976, 9.625], [0.929, 5.877, 8.036], [10.278, 2.436, 6.01], [2.826, 0.203, 11.654], [7.044, 1.832, 7.365], [6.731, 5.94, 18.676], [3.081, 3.107, 21.499], [4.208, 1.299, 15.161], [1.832, 6.599, 23.086], [5.936, 4.854, 23.509], [8.775, 6.781, 17.227], [7.704, 1.527, 16.626], [0.686, 4.85, 23.512], [1.833, 3.101, 23.086], [1.287, 2.406, 18.587], [8.331, 3.101, 21.5], [0.493, 10.236, 18.725], [6.609, 7.29, 14.952], [9.744, 8.349, 21.981], [7.083, 3.102, 23.086], [4.309, 8.558, 19.742], [2.973, 3.1, 19.364], [0.688, 8.35, 23.506], [4.495, 8.353, 21.981], [5.61, 10.103, 21.696], [1.92, 4.86, 19.48], [5.956, 4.201, 18.329], [2.317, 1.745, 15.608], [0.688, 1.352, 23.508], [8.33, 6.604, 21.499], [9.443, 4.928, 19.818], [9.497, 1.476, 19.936], [8.533, 6.683, 19.359], [3.129, 4.855, 23.458], [2.375, 9.758, 19.396], [0.358, 6.598, 21.696], [3.047, 4.865, 15.184], [0.369, 6.363, 15.427], [9.668, 1.692, 17.212], [6.54, 9.23, 14.889], [9.688, 8.259, 19.906], [0.36, 3.102, 21.695], [3.079, 10.101, 21.498], [4.043, 1.358, 19.797], [9.745, 4.85, 21.982], [10.093, 4.507, 17.228], [4.553, 4.679, 19.819], [1.053, 0.837, 16.991], [7.61, 3.151, 18.112], [8.38, 1.355, 23.457], [1.831, 10.1, 23.083], [9.004, 10.135, 19.384], [5.812, 8.816, 16.921], [5.669, 1.525, 16.44], [9.745, 1.352, 21.982], [5.937, 1.352, 23.511], [7.081, 6.602, 23.084], [9.831, 3.197, 18.697], [3.13, 8.352, 23.456], [3.015, 6.419, 19.363], [3.129, 1.353, 23.451], [7.366, 0.384, 18.42], [8.377, 4.853, 23.454], [4.495, 4.853, 21.982], [7.955, 9.402, 13.195], [8.38, 8.352, 23.458], [8.329, 10.103, 21.5], [5.806, 9.577, 18.7], [5.609, 3.102, 21.697], [3.08, 6.602, 21.499], [5.938, 8.354, 23.508], [0.457, 9.992, 15.758], [0.356, 10.101, 21.696], [7.283, 8.479, 19.279], [4.497, 1.352, 21.98], [7.083, 10.102, 23.087], [5.609, 6.604, 21.694], [2.875, 10.316, 17.589], [1.492, 3.768, 12.387], [4.641, 7.006, 11.658], [6.659, 7.003, 16.959], [2.248, 8.127, 15.784], [6.173, 1.025, 10.457], [3.086, 9.134, 12.152], [1.44, 5.236, 14.03], [1.837, 7.924, 19.01], [0.092, 3.532, 14.535], [6.625, 5.395, 14.684], [1.522, 2.407, 13.855], [9.675, 9.592, 14.356], [4.746, 10.005, 14.535], [5.61, 5.035, 16.388], [3.602, 6.275, 17.409]]}, "structure_after_r2SCAN": {"cell_angstrom": [10.5, 10.5, 29.0], "elements": "Si O Si O Si O Si Si O O O Si O Si O O O Si O O O O Si O Si O O O O Si O O O O O O Si Si Si Si Si O O O O O Si O O O O O O O O O Si O O O Si Si O O O Si O Si O O Si Si O O Hf Hf O O Hf O Hf O O O O Hf Hf O Hf O Hf O O Hf O O O O O Hf O Hf O O O O Hf O O O O Hf O O Hf O O Hf Hf O O Hf O Hf Hf O Hf O O O Hf O O O Hf O O O O O O Hf Hf O O O Ba Mg Ba Mg O Mg O O Mg Mg Mg O O O", "tags": "0101000011111101111111011001100100101110100001111000001000010100110100101212211221211221122211122111212111112212111122111222121212212212221212221111111111111111", "positions_angstrom": [[3.743, 9.258, 7.586], [4.274, 3.726, 11.311], [0.996, 9.025, 6.744], [4.072, 1.131, 10.856], [5.669, 6.847, 7.752], [3.729, 0.395, 7.799], [1.188, 6.043, 6.425], [9.689, 3.949, 6.193], [8.742, 0.182, 10.785], [8.184, 10.507, 15.428], [8.761, 5.403, 14.836], [9.265, 1.532, 9.955], [1.308, 7.893, 10.704], [1.017, 3.365, 10.901], [6.398, 7.084, 9.177], [8.058, 2.932, 14.801], [6.547, 2.8, 11.788], [9.848, 6.006, 16.002], [0.23, 4.622, 10.232], [4.747, 2.527, 13.775], [8.75, 4.109, 12.596], [2.224, 1.052, 12.755], [3.985, 4.706, 6.546], [6.292, 9.782, 11.274], [5.251, 3.497, 12.622], [5.349, 4.508, 5.62], [6.988, 3.467, 7.454], [0.06, 2.045, 10.886], [5.698, 4.959, 13.061], [10.188, 5.199, 8.859], [9.614, 4.097, 7.821], [0.639, 8.853, 13.161], [8.946, 6.193, 9.144], [3.477, 3.138, 6.785], [4.195, 3.884, 17.286], [4.702, 2.614, 8.866], [7.788, 3.817, 11.341], [1.74, 8.174, 12.278], [3.764, 2.653, 10.224], [4.295, 1.884, 7.482], [9.163, 3.908, 14.167], [2.595, 9.152, 6.437], [4.532, 5.652, 7.797], [8.241, 4.316, 5.488], [0.747, 9.041, 8.355], [2.246, 2.954, 9.859], [4.182, 5.179, 16.227], [8.104, 7.919, 10.957], [2.45, 6.877, 12.896], [8.18, 1.117, 6.45], [0.695, 7.567, 6.078], [9.844, 1.242, 8.459], [0.072, 10.287, 6.256], [0.232, 5.026, 5.607], [1.836, 10.452, 10.278], [2.716, 5.594, 6.021], [6.854, 4.629, 6.303], [5.634, 1.477, 6.67], [7.288, 1.22, 8.861], [8.44, 2.966, 10.164], [9.772, 1.103, 6.808], [7.851, 9.476, 11.495], [5.046, 8.304, 7.249], [3.22, 8.6, 8.979], [7.262, 5.303, 10.852], [7.731, 6.646, 10.039], [6.85, 6.189, 6.812], [1.739, 8.988, 9.606], [0.929, 5.877, 8.036], [10.278, 2.436, 6.01], [2.802, 0.238, 11.572], [7.044, 1.832, 7.365], [7.014, 6.186, 18.394], [3.367, 3.447, 21.174], [4.294, 1.351, 15.373], [2.118, 6.939, 22.76], [6.222, 5.194, 23.184], [8.969, 7.1, 16.881], [7.879, 1.749, 16.415], [0.972, 5.19, 23.186], [2.119, 3.441, 22.76], [1.456, 2.829, 18.27], [8.617, 3.441, 21.174], [0.95, 10.627, 18.504], [6.602, 7.463, 14.595], [10.03, 8.689, 21.656], [7.369, 3.442, 22.76], [4.638, 8.907, 19.441], [3.128, 3.492, 19.06], [0.974, 8.69, 23.18], [4.781, 8.693, 21.656], [5.896, 10.443, 21.37], [2.193, 5.289, 19.123], [6.199, 4.464, 18.097], [2.441, 2.126, 15.431], [0.974, 1.692, 23.183], [8.616, 6.945, 21.173], [9.735, 5.275, 19.526], [9.812, 1.781, 19.646], [8.806, 7.012, 19.033], [3.415, 5.195, 23.132], [2.865, 10.232, 19.007], [0.644, 6.938, 21.37], [3.293, 5.105, 14.951], [0.607, 6.548, 15.201], [9.828, 1.912, 17.003], [6.665, 9.421, 14.67], [10.03, 8.567, 19.553], [0.646, 3.442, 21.37], [3.365, 10.441, 21.172], [4.128, 1.627, 19.438], [10.031, 5.19, 21.657], [10.166, 4.753, 16.943], [4.797, 5.015, 19.525], [1.212, 1.202, 16.732], [7.825, 3.386, 17.94], [8.666, 1.695, 23.132], [2.117, 10.44, 22.757], [9.396, 10.456, 19.073], [6.166, 8.999, 16.69], [5.864, 1.645, 16.504], [10.031, 1.692, 21.656], [6.223, 1.692, 23.185], [7.367, 6.942, 22.759], [9.96, 3.52, 18.467], [3.416, 8.692, 23.13], [3.334, 6.817, 19.028], [3.415, 1.694, 23.125], [7.706, 0.644, 18.224], [8.663, 5.193, 23.128], [4.781, 5.193, 21.657], [8.146, 9.47, 13.096], [8.666, 8.692, 23.132], [8.615, 10.443, 21.175], [6.188, 9.837, 18.425], [5.895, 3.442, 21.372], [3.366, 6.942, 21.173], [6.224, 8.695, 23.183], [0.61, 10.282, 15.585], [0.642, 10.441, 21.37], [7.586, 8.732, 19.074], [4.783, 1.692, 21.654], [7.369, 10.442, 22.761], [5.895, 6.944, 21.369], [3.273, 10.762, 17.099], [1.616, 3.883, 12.286], [4.816, 7.104, 11.772], [6.81, 7.143, 16.638], [2.4, 8.371, 15.581], [6.166, 1.022, 10.439], [3.125, 9.186, 12.051], [1.628, 5.349, 13.886], [2.3, 8.364, 18.492], [0.198, 3.647, 14.393], [6.837, 5.555, 14.409], [1.649, 2.539, 13.708], [9.824, 9.786, 14.225], [4.854, 10.173, 14.464], [5.9, 5.215, 16.134], [3.992, 6.55, 17.11]]}, "run_times": ["melt and quench of 2 cells with the learned potential PET-MAD, 64 runs (160 atoms): 1,922 to 4,741 s each on 4 vCPUs (AMD EPYC, Intel Xeon).", "r²SCAN relaxation, 128 runs (160 atoms): 96 to 1,049 s each on 16 vCPUs (AMD EPYC, Intel Xeon).", "HSE06 single point, 4 runs (160 atoms): 416 to 700 s each on 16 vCPUs (AMD EPYC, Intel Xeon)."]}